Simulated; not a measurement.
{"formula": "AsSe6IF6", "space_group": "P2/c", "property": "spin–orbit splittings at the band edges", "method": {"name": "r²SCAN with spin–orbit coupling", "program": "dft", "known_error": "In our tests on 11 semiconductors with no atom heavier than tellurium, r²SCAN's split-off energies were typically 5% under the measured ones (in Carrier and Wei, arXiv:cond-mat/0403409), while its gaps are usually too narrow, and its spin splittings have had only one test against measurement (Sakano et al., arXiv:1205.3005)."}, "notes": ["The bands, and so the gap, were made self-consistent with spin–orbit coupling, with no atom moved.", "The crystal has an inversion, which with time reversal keeps every level twofold, so no band's spins are split.", "Coordinates of k are in the reciprocal axes of the conventional cell.", "The remaining notes are on the crystal's structure and ground state.", "The gap of a halide in r²SCAN+rVV10 is typically 25 to 35% too narrow, by our tests."], "structure": {"cell": {"a": 8.993, "b": 6.889, "c": 11.543, "beta": 120.6}, "sites": [["As", "2a", 0, 0, 0], ["Se", "4g", 0.2277, 0.4255, 0.3794], ["Se", "4g", 0.3247, 0.2491, 0.8862], ["Se", "4g", 0.442, 0.236, 0.3843], ["I", "2f", 0.5, 0.7304, 0.25], ["F", "4g", 0.0597, 0.2185, 0.5884], ["F", "4g", 0.0641, 0.0869, 0.3909], ["F", "4g", 0.2068, 0.094, 0.1049]], "relaxed_in": "r²SCAN+rVV10", "starting_structure": "a measured one from the Crystallography Open Database"}, "values": {"r²SCAN_gap_without_the_coupling_eV": 1.74, "r²SCAN_gap_with_the_coupling_eV": 1.72, "valence_top_at": "near k = (0.17, 0, −0.29)", "conduction_bottom_at": "near k = (0.33, 0.5, 0)", "valence_spin_splitting_meV": 0, "valence_spin_splitting_coefficient_α_eV_Å": 0, "conduction_spin_splitting_meV": 0, "conduction_spin_splitting_coefficient_α_eV_Å": 0}, "ground_state": {"method": "r²SCAN+rVV10", "program": "dft", "energy_above_hull_meV_per_atom": 0, "magnetic_order": "none"}, "notes_on_the_results": {"notes": ["Without the coupling, neither edge is a threefold level that lies clear of the other bands, so no split-off energy is given."]}, "run_times": {"this_property": ["r²SCAN single point (28 atoms, 18 k-points): 22 s on 4 vCPUs (AMD EPYC).", "r²SCAN single point (28 atoms, 72 k-points): 25 s on 16 vCPUs (AMD EPYC).", "r²SCAN single point with band energies, 3 runs (28 atoms, 18 k-points): from 13 s (bands at 15 k-points) to 23 s (bands at 49 k-points) on 16 vCPUs (AMD EPYC), summing to 56 s.", "r²SCAN+SOC single point with band energies (28 atoms, 18 k-points, with a search for the band edges over many further k-points): 34 s on 16 vCPUs (AMD EPYC).", "Together these used 32 vCPU-minutes."]}}